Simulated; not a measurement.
{"formula": "Ta3N5", "space_group": "Cmcm", "property": "a calculation that gave no result", "of": {"calculation": "a search for hops in a learned potential", "settings": {"ion": "N", "by": "vacancy"}}, "method": {"name": "a search for hops in a learned potential, for the crystal as relaxed in r²SCAN", "program": "UPET 0.3.1, and the DFT code"}, "notes": ["The remaining notes are on the crystal's structure and ground state.", "The gap in r²SCAN is typically 20 to 30% too narrow, by our tests."], "structure": {"cell": {"a": 3.873, "b": 10.261, "c": 10.296}, "sites": [["Ta", "4c", 0, 0.1968, 0.25], ["Ta", "8f", 0, 0.1333, 0.56], ["N", "4c", 0, 0.763, 0.25], ["N", "8f", 0, 0.047, 0.1188], ["N", "8f", 0, 0.3079, 0.0741]], "relaxed_in": "r²SCAN", "starting_structure": "a measured one from the Crystallography Open Database"}, "ground_state": {"method": "r²SCAN", "program": "dft", "energy_above_hull_meV_per_atom": 0, "magnetic_order": "none"}, "notes_on_the_results": {"notes": ["No barrier is given for N by vacancies, since the search in the learned potential failed to reach the saddle of a hop that may decide the barrier, and a second search, in PET-OMat, gave no sound path either. So DFT had no sound path to calculate. The search ran in the learned potential PET-MAD, in a supercell of 80 atoms that repeats every 10.3 Å, with the crystal's lattice held. The vacancy and its saddles were then relaxed again in a cell of 320 atoms (15.0 Å), whose energies are given. The potential has no notion of charge. The vacancy is lowest at N2. It is 0.55 eV higher at N3 and 0.56 eV higher at N1. Energies are counted from the vacancy's lowest form. The vacancy's lowest hops are one from N2 to N2, of 2.63 Å in the bc plane, with its saddle at 0.29 eV; one from N3 to N1, of 2.69 Å, at 1.35 eV; one from N2 to N3, of 2.72 Å in the bc plane, at 1.94 eV; one from N3 to N3, of 2.74 Å, at 1.99 eV; one from N2 to N3, of 3.15 Å, at 3.28 eV. Of 14 candidate hops, 8 were followed to a saddle. As the potential relaxes them, without DFT, the hops that it followed to a saddle cross the crystal along a at 1.35 eV, which is at best an upper limit. That figure doesn't count as a value. Halfway along, and roughly relaxed by the potential in the smaller cell, one hop whose saddle wasn't reached lies at 1.03 eV. The search broke down there, so that is no result. Every barrier, place, length and energy here, but the perfect crystal's, comes from structures that the learned potential relaxed and DFT didn't. Fixed settings of the search for hops, unless a run says otherwise: BFGS relaxes the defect's forms to 0.015 eV/Å or for 150 steps, whichever comes first. A band starts with 5 to 9 images between its ends, and has springs of 1 eV/Å² and the improved tangent. FIRE moves it to 0.3 eV/Å or for 25 steps, and then, with its top image climbing and looser limits for the others, to 0.04 eV/Å or for 80 steps. A band that passes a resting place is split there. A top image that hasn't settled is then moved on its own, by BFGS. A hop is given up if its ends relax to other places, if over 0.12 eV/Å is left on its top image, or if an atom jumps over 2.2 Å between images. In a larger cell BFGS relaxes each form and saddle to 0.01 eV/Å or for 110 steps, with a saddle kept from moving along its band. Any band still running 120 minutes into the search is stopped, and so is any relaxation at 180 minutes. Within one search, any second potential only recalculates the energies, with no atom moved, and its figures aren't given here."]}, "run_times": {"this_calculation": ["The learned potential PET-MAD, relaxations and nudged elastic bands for a vacancy's hops (79 atoms, at least 8 paths, minima and saddles relaxed again with 319 atoms): 13 min on 16 vCPUs (AMD EPYC).", "The learned potential PET-OMat, relaxations and nudged elastic bands for a vacancy's hops (79 atoms, at least 8 paths, minima and saddles relaxed again with 319 atoms): 9.7 min on 16 vCPUs (AMD EPYC).", "Together these used 6.2 vCPU-hours."]}}